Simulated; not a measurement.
{"formula": "CaHf15O31", "space_group": "P1", "property": "effective masses", "method": {"name": "r²SCAN without spin–orbit coupling or phonons, as the bare bands' conductivity masses, averaged over each edge's carriers at 300 K", "program": "The DFT code and BoltzTraP2 26.3.1"}, "notes": ["A carrier's mass is the harmonic mean over directions.", "The distance to the next band is the least at one k-point, among the states within 0.1 eV of the edge.", "The calculated cell is nearly 4 copies of a smaller one. That folds the bands, so the next band can be the same one, brought from another wavevector.", "The remaining notes are on the crystal's structure and ground state.", "The gap in r²SCAN is typically 20 to 30% too narrow, by our tests."], "caution": "Some of these results are doubtful; see the notes after them.", "structure": {"cell": {"a": 6.789, "b": 7.964, "c": 10.355, "alpha": 90.17, "beta": 90.24, "gamma": 91.91}, "sites": [["Ca", "1a", 0.0007, 0.0006, -0.0011], ["Hf", "1a", 0.0015, 0.994, 0.5098], ["Hf", "1a", 0.0159, 0.4257, 0.4692], ["Hf", "1a", 0.016, 0.4291, 0.9718], ["Hf", "1a", 0.2483, 0.7467, 0.722], ["Hf", "1a", 0.2599, 0.177, 0.2573], ["Hf", "1a", 0.2674, 0.1773, 0.7628], ["Hf", "1a", 0.272, 0.7413, 0.2272], ["Hf", "1a", 0.4928, 0.4904, 0.5175], ["Hf", "1a", 0.4991, 0.4957, 0.0082], ["Hf", "1a", 0.516, 0.9252, 0.9693], ["Hf", "1a", 0.5177, 0.9329, 0.4718], ["Hf", "1a", 0.7473, 0.2381, 0.2167], ["Hf", "1a", 0.7479, 0.6579, 0.2715], ["Hf", "1a", 0.7541, 0.2456, 0.7205], ["Hf", "1a", 0.7656, 0.676, 0.7618], ["O", "1a", 0.0388, 0.6152, 0.3163], ["O", "1a", 0.0427, 0.2432, 0.1238], ["O", "1a", 0.0487, 0.2261, 0.6123], ["O", "1a", 0.0488, 0.6014, 0.8238], ["O", "1a", 0.2083, 0.5868, 0.0754], ["O", "1a", 0.2128, 0.5708, 0.5735], ["O", "1a", 0.2175, 0.9418, 0.3673], ["O", "1a", 0.2425, 0.9484, 0.8583], ["O", "1a", 0.2818, 0.9578, 0.1218], ["O", "1a", 0.2946, 0.9771, 0.6079], ["O", "1a", 0.2939, 0.3591, 0.3992], ["O", "1a", 0.2993, 0.3513, 0.9089], ["O", "1a", 0.4595, 0.6873, 0.8637], ["O", "1a", 0.4639, 0.3207, 0.1539], ["O", "1a", 0.4652, 0.3184, 0.6559], ["O", "1a", 0.4735, 0.6931, 0.3684], ["O", "1a", 0.5424, 0.7232, 0.6202], ["O", "1a", 0.5425, 0.1088, 0.3335], ["O", "1a", 0.548, 0.7201, 0.1263], ["O", "1a", 0.5599, 0.1096, 0.8336], ["O", "1a", 0.7038, 0.0523, 0.0938], ["O", "1a", 0.7168, 0.4446, 0.3732], ["O", "1a", 0.7183, 0.0673, 0.5785], ["O", "1a", 0.7211, 0.4471, 0.8709], ["O", "1a", 0.7793, 0.8336, 0.9088], ["O", "1a", 0.7904, 0.4794, 0.1141], ["O", "1a", 0.7936, 0.4717, 0.6111], ["O", "1a", 0.7991, 0.8572, 0.3925], ["O", "1a", 0.964, 0.8217, 0.6536], ["O", "1a", 0.9681, 0.1949, 0.3622], ["O", "1a", 0.9791, 0.2108, 0.852]], "relaxed_in": "r²SCAN", "starting_structure": "a calculated one from the Open Quantum Materials Database"}, "values": {"electron_mass_mₑ": 3.5, "electron_masses_by_direction_mₑ": {"along a": 1.5, "normal to the ac plane": 6.0, "along c": 21}, "electron_density_of_states_mass_mₑ": 3.3, "effective_density_of_conduction_states_at_300_K_per_cm3": 1.5e+20, "distance_to_the_next_conduction_band_eV": 0.83, "hole_mass_mₑ": 3.8, "hole_masses_by_direction_mₑ": {"at 21° from [1−1−1]": 2.1, "at 21° from [1−11]": 3.5, "at 18° from [110]": 30}, "hole_density_of_states_mass_mₑ": 5.4, "effective_density_of_valence_states_at_300_K_per_cm3": 3.1e+20, "distance_to_the_next_valence_band_eV": 0.04}, "ground_state": {"method": "r²SCAN", "program": "dft", "energy_above_hull_meV_per_atom": 48, "magnetic_order": "none"}, "notes_on_the_results": {"on_the_method": {"known_error": "We have no test on bands as narrow as its electrons' and holes', whose masses depend strongly on the functional, and whose real carriers often hop as small polarons."}}, "run_times": {"this_property": ["r²SCAN single point with band energies, 5 runs (47 atoms, 18 k-points): from 60 s (bands at 50 k-points) to 7.3 min (bands at 320 k-points) on 16 vCPUs (AMD EPYC), summing to 23 min.", "BoltzTraP2, band interpolation and Boltzmann transport (47 atoms, 8 bands, 572 irreducible k-points): 7 s on 4 vCPUs (AMD EPYC).", "Together these used 6.1 vCPU-hours."]}}